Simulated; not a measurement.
{"formula": "Sc8Co2Bi", "space_group": "C2/m", "property": "magnetic ground state among collinear orders", "method": {"name": "r²SCAN", "program": "dft", "known_error": "On metals of V to Ni other than oxides and halides in our tests, it told rightly whether a magnet has a net moment or is an antiferromagnet in 82 of 96, made strong magnets' net moments 14% too large on average, and gave moments to 13 of 22 that have no magnetic order. Its competing phases and elements may have used any of our builds. Put on one zero, their energies agreed within 0.13 meV per atom in nine of ten, but about one magnetic run in fifty ended in another state."}, "notes": ["The moments are spins alone, and a site's is that within a sphere whose radius is about 0.4 of its atom's shortest bond.", "A label such as Sc1 counts that element's sites, in the structure's order.", "The values with spin–orbit coupling rest on a further run, with no atom moved and the spins started along c. All the others leave it out.", "r²SCAN puts the magnetic metals Cr, Fe and Co too low in energy beside many of their compounds, so one that has been made can seem unstable, most of all where that element is among its competing phases.", "Plain r²SCAN's moments in the antiferromagnetic metals that we tested were about right where the measured ones are large, but 1 to 2 μB too high where those are about 2 μB or less. Plain r²SCAN also gives moments, small or large, to many metals that have no magnetic order."], "caution": "Some of these results are doubtful; see the notes after them.", "structure": {"cell": {"a": 8.201, "b": 12.343, "c": 4.886, "beta": 103.13}, "sites": [["Sc", "4g", 0, 0.2535, 0], ["Sc", "4i", 0.394, 0, 0.2041], ["Sc", "8j", 0.2022, 0.1338, 0.5807], ["Co", "4h", 0, 0.31, 0.5], ["Bi", "2a", 0, 0, 0]], "relaxed_in": "r²SCAN", "starting_structure": "a calculated one from the Alexandria database"}, "values": {"magnetic_order": "antiferromagnetic", "kind_of_order_is_decided_in_this_method": true, "net_moment_μB_per_formula_unit": 0.0, "site_moments_μB": {"Sc1": [0.11, -0.11], "Sc2": [0.24, -0.24], "Sc3": [0.22, -0.22], "Co": [0.93, -0.93], "Bi": [0.03, -0.03]}, "with_spin_orbit": {"sizes_of_spin_moments_μB": {"Sc": {"from": 0.11, "to": 0.24}, "Co": 0.93}}, "without_it_on_the_same_k_points": {"sizes_of_spin_moments_μB": {"Sc": {"from": 0.11, "to": 0.24}, "Co": 0.93}}, "list_of_orders": [{"order": "the ground state's order (spins opposed in none of the Co–Sc3 pairs at 2.64 Å, all at 2.72 Å and all of the Co–Co pairs at 4.39 Å)", "energy_meV_per_magnetic_atom": -10.1}, {"order": "parallel spins (0.1 μB on Sc)", "energy_meV_per_magnetic_atom": 0}, {"order": "spins opposed in all of the Co–Sc3 pairs at 2.64 Å, all at 2.72 Å and none of the Co–Co pairs at 4.39 Å (0.3 μB on only half of the Sc)", "energy_meV_per_magnetic_atom": 7.5}]}, "ground_state": {"method": "r²SCAN", "program": "dft", "energy_above_hull_meV_per_atom": 98}, "notes_on_the_results": {"notes": ["By their coarse meshes of k-points, the list's energies can be several meV off.", "Spins are opposed in all of the Co–Co pairs at 4.36 Å and in none at 4.69 Å. The spins form alternating (100) layers, 4.0 Å apart.", "This is the lowest state found from 13 collinear starts. The list's distances and energies, per Co, are from rougher runs with fewer k-points, on the structure relaxed from parallel spins. With the two compared states relaxed and with the full k-points, this state lies 13.2 meV per Co below parallel spins. The list leaves out further states, from +9.8 up."]}}